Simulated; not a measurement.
{"formula": "Na3AlF7", "space_group": "P-1", "property": "magnetocrystalline anisotropy and orbital moments", "method": {"name": "r²SCAN with spin–orbit coupling, by second variation with a local stand-in for r²SCAN's exchange–correlation kernel in the spins' response", "program": "dft", "known_error": "Our tests hardly cover such a crystal, and so don't give its error."}, "notes": ["These values belong to the calculated collinear order, which may well not be the real one, and another order would have others.", "Orbital moments are means over a site's atoms, within atomic spheres, in second variation, and positive where parallel to the atom's spin.", "The finest k-mesh has 640 points, with 81 empty bands and a smearing of 0.05 eV.", "The anisotropy is for 0 K, and includes the dipolar energy. We haven't tested the orbital moments against measurements.", "An element's sites are numbered as they come in the structure.", "The remaining notes are on the crystal's structure and ground state.", "Where the moments lie on non-metals, the gap in r²SCAN can be far narrower than a hybrid functional's.", "r²SCAN can choose the wrong magnetic order, or give one to a crystal that really has none."], "caution": "Some of these results are doubtful; see the notes after them.", "values": {"anisotropy_constant_MJ_per_m3": 0.018, "anisotropy_energy_meV_per_magnetic_atom": 0.014, "easy_axis": "[0.33 0.57 1]", "hard_axis": "[−0.13 1 −0.53]", "direction_is_clear_of_the_known_error": false, "spin_magnetisation_T": 0.09, "orbital_moments_μB": {"spins along [0.33 0.57 1]": {"F1": 0.0}, "spins along [1 0.38 0.21]": {"F1": 0.005}}}, "structure": {"cell": {"a": 5.323, "b": 5.478, "c": 5.567, "alpha": 90.11, "beta": 115.91, "gamma": 114.7}, "sites": [["Na", "1a", 0, 0, 0], ["Na", "2i", 0.4712, 0.685, 0.2551], ["Al", "1g", 0, 0.5, 0.5], ["F", "1d", 0.5, 0, 0], ["F", "2i", 0.1326, 0.3185, 0.3545], ["F", "2i", 0.1428, 0.3801, 0.8141], ["F", "2i", 0.3883, 0.7957, 0.6231]], "relaxed_in": "r²SCAN", "starting_structure": "a calculated one from the Alexandria database"}, "ground_state": {"method": "r²SCAN", "program": "dft", "energy_above_hull_meV_per_atom": 57, "magnetic_order": "ferromagnetic", "kind_of_order_is_decided_in_this_method": false}, "notes_on_the_results": {"notes": ["These values may be far off, even in sign, since it is an insulator in which F's moment isn't that of a d shell.", "Spin–orbit coupling is added to the collinear state by second variation. In r²SCAN the spin moments within atomic spheres are F4 0.19, F1 0.61 μB. Without spin–orbit coupling, and on a rough k-mesh, the gap is about 2.0 eV.", "The easiest direction comes out as [0.33 0.57 1]. Spins along [1 0.38 0.21] cost 0.0141 meV per magnetic atom more, and along [−0.13 1 −0.53], the hardest, 0.0159. The barrier between the first two is K = 0.0175 MJ/m³. K is less than semilocal functionals usually miss by in an insulator, so which direction is easier isn't settled.", "In meV per magnetic atom, the energy along [1 0.38 0.21] less that along [0.33 0.57 1] is made of +0.0095 from spin–orbit coupling in second variation and +0.0046 from the dipolar fields of every atom's moment, an anion's too (without a sample's shape). Half the change in each element's spin–orbit energy is Na +0.0000, Al +0.0000, F +0.0096. That splits what two elements cause together equally between them, and would add up to the first part if second order were exact.", "The anisotropy field 2|K|/M would be 0.49 T and the hardness 1.65, but no field, magnetic hardness or energy product is given as a value, since K's sign isn't settled.", "The remaining notes are on the crystal's structure and ground state.", "The crystal's relaxation moved far from the starting structure.", "The crystal's relaxation began in space group P1 with 11 atoms in the primitive cell, and ended within 0.03 Å of the higher symmetry of space group P-1.", "The magnetic order is undecided, since the lowest states are too close to rank with confidence.", "The gap depends on the order: in r²SCAN and on the same k-points, another state, with opposed spins and no net moment, has a gap that is 0.05 eV wider."]}, "run_times": {"this_property": ["r²SCAN single point with force-theorem magnetic anisotropy, 2 runs (11 atoms, 80 k-points, spin-polarised): 28 s and 3.2 min (640-point k-mesh for the non-self-consistent bands) on 16 vCPUs (Intel Xeon).", "pymatgen, Ewald sums of magnetic dipoles: 1 s on 4 vCPUs (AMD EPYC).", "Together these used 59 vCPU-minutes."]}}